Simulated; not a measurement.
{"material": "amorphous SiO₂/largely crystalline HfO₂ with an oxide layer of 50% La and 50% Pr", "family": "dipole layers between amorphous silica and largely crystalline hafnia", "design": {"dopant": "Pr", "codopant": "La", "share": 50}, "added_cations_1e14_per_cm2": {"La": 3.63, "Pr": 3.63}, "method": "Learned potentials made this structure. NEP89 quenched the two films, and PET-MAD relaxed them, and then, with every mass set to 25 u, melted the middle of the stack at 5000 K, held it at 3200 K for 4.5 ps, cooled it to 1400 K in 9 ps and then to 100 K, and relaxed it. r²SCAN in our DFT code at 500 eV (PAW, Γ point, dipole correction) then relaxed it for up to 12 steps, towards 0.12 eV/Å. Atoms tagged 0 stayed where the potentials put them, and those tagged 2 moved as one body. The undoped stacks' and crystalline oxides' values were calculated beforehand in our DFT code, with the same PAW files. A threshold shift is the vacuum step of a blank, which is the same stack with a layer of HfO₂, less this stack's. The learned potential is poor for open 4f shells, so it melted La in place of Pr, and only the DFT relaxation tells the two apart. There Pr is trivalent, with its 4f electrons held in the core, so their levels are left out of the gap.", "check_against_measurements": "This method missed its check: for six elements, differences between mean shifts were 0.32 V off, where 0.25 was allowed and predicting no change gives 0.44. That supports a large change's direction, and not its size. The other quantities are unchecked. No measured shift was compared for Pr.", "limits": "There is no silicon channel, gate metal or fixed charge, and the layer was put at the interface by hand. The potentials have no explicit long-range electrostatics. PET-MAD's energies favour large dipoles more than r²SCAN's do, so it probably exaggerates differences between layers. The slab's free faces can set its gap. The melt's height is fixed by an assumed volume for each oxide, which the added thickness mostly repeats.", "note": "This is one small glass. Its step scatters from glass to glass by 0.6 to 1.2 V, depending on the layer, so only the mean of many is a prediction. A state's shares are as our DFT code divides it among the atoms, and another division would give other shares.", "caution": "Some of these results are doubtful; see the notes after them.", "zero_of_the_shifts": "The blank only adds HfO₂ to HfO₂, which should shift nothing, yet its vacuum step lies 0.26 ± 0.05 V from that of the stack with no layer, for an unknown cause. So the zero of these shifts is unsure by about that much, and those from the blank were mostly more negative than the measured ones.", "threshold_shift_of_all_cells_V": {"mean": -0.665, "standard_error": 0.074, "cells": 126, "mean_from_the_stack_with_no_layer": -0.4}, "r2SCAN": {"vacuum_step_hafnia_less_silica_eV": -1.305, "slab_gap_eV": 4.122, "highest_filled_state_shares": {"O": 0.93, "Si": 0.04, "Hf": 0.0, "Pr": 0.0, "La": 0.03}, "lowest_empty_state_shares": {"O": 0.39, "Si": 0.0, "Hf": 0.6, "Pr": 0.0, "La": 0.0}, "threshold_shift_V": 0.039, "largest_force_left_eV_per_angstrom": 0.114, "dopants": {"La": {"effective_coordination_number": 5.3, "oxygen_bond_angstrom": 2.414, "share_of_its_oxygens_on_Si": 0.71, "share_of_its_oxygens_on_Hf": 0.29}, "Pr": {"effective_coordination_number": 5.31, "oxygen_bond_angstrom": 2.403, "share_of_its_oxygens_on_Si": 0.28, "share_of_its_oxygens_on_Hf": 0.83}}, "Si_O_Si_bridges": 42, "oxygens_on_one_Si": 13, "O_O_bonds": 0}, "structure_from_the_learned_potentials": {"cell_angstrom": [10.5, 10.5, 30.0], "elements": "O O Si O O O O O O Si Si O Si Si Si O O O Si O O O Si O O O Si Si O O Si O O O Si O Si O O Si O O O O O Si O Si O Si Si O O Si Si Si O O O O O Si O O O O Si Si O O O O Hf O O Hf Hf O O Hf O O O Hf O O O O O O O O O Hf O O O Hf Hf O O Hf O Hf O O Hf O Hf O Hf O O O Hf O Hf Hf O O O O O Hf Hf O Hf Hf Hf Hf O O O O O O Hf O O O O Hf O O O O O Pr O La O O La La Pr La O O Pr Pr O O O O", "tags": "01111011100000101111101111100001011011100010001001100011011011101101010121122121111122211211222211222111122221212111122222112112111111221122222211111111111111111111", "positions_angstrom": [[4.499, 5.243, 8.318], [2.028, 2.868, 10.034], [6.074, 4.15, 15.432], [10.397, 2.706, 14.569], [0.988, 6.681, 12.932], [5.368, 9.921, 8.147], [9.616, 4.715, 15.993], [9.842, 0.042, 10.542], [9.542, 8.154, 9.396], [0.792, 3.009, 8.968], [7.914, 2.068, 6.694], [8.447, 5.785, 8.827], [2.76, 0.124, 5.953], [0.438, 2.083, 6.183], [8.723, 6.877, 9.968], [2.792, 8.955, 5.54], [2.185, 4.33, 12.41], [7.465, 7.694, 10.63], [2.082, 5.593, 13.472], [9.676, 4.957, 13.284], [1.33, 8.737, 10.185], [0.823, 3.657, 5.799], [6.196, 7.228, 11.572], [6.158, 1.032, 10.146], [9.816, 8.389, 12.026], [6.586, 3.036, 16.549], [0.584, 1.337, 14.022], [3.788, 9.513, 8.341], [1.086, 4.467, 8.249], [6.609, 2.054, 5.688], [2.963, 7.455, 6.371], [5.544, 6.259, 10.482], [4.731, 3.863, 6.063], [5.588, 3.509, 14.079], [4.197, 5.67, 9.861], [4.02, 1.155, 5.535], [2.907, 3.335, 11.324], [3.407, 6.273, 14.026], [5.624, 8.619, 12.071], [8.201, 5.135, 7.37], [9.337, 1.757, 5.94], [6.716, 5.608, 6.801], [10.068, 2.67, 9.999], [8.079, 3.522, 7.398], [2.84, 0.066, 7.572], [6.01, 0.874, 8.563], [6.668, 6.287, 12.809], [5.057, 2.26, 6.221], [9.622, 5.495, 6.6], [9.864, 6.627, 12.676], [9.876, 1.58, 11.207], [3.342, 8.028, 7.848], [1.396, 0.926, 5.493], [5.08, 5.308, 6.788], [2.768, 8.309, 10.775], [10.317, 4.309, 14.584], [7.493, 1.018, 7.884], [3.05, 6.743, 10.28], [4.095, 4.262, 10.666], [1.676, 6.366, 6.388], [2.874, 8.674, 12.306], [7.315, 6.694, 14.266], [9.419, 6.078, 11.173], [4.261, 6.503, 5.99], [3.703, 9.392, 9.951], [6.146, 0.747, 13.03], [0.707, 5.04, 6.737], [10.324, 8.963, 10.598], [0.707, 1.94, 7.765], [3.73, 2.132, 11.987], [5.08, 1.998, 7.834], [8.436, 1.806, 11.854], [9.041, 4.646, 22.968], [5.378, 10.075, 20.745], [5.587, 6.447, 19.053], [3.789, 2.059, 24.073], [7.289, 2.06, 24.075], [5.308, 8.653, 17.367], [5.538, 6.008, 24.448], [2.077, 8.828, 18.758], [0.512, 7.706, 19.682], [2.222, 7.236, 17.477], [9.355, 8.73, 17.116], [8.996, 8.62, 19.193], [0.285, 8.782, 22.692], [9.042, 3.204, 24.497], [3.789, 8.781, 22.689], [2.035, 2.106, 20.038], [0.977, 1.856, 17.281], [3.793, 6.06, 22.49], [10.228, 0.16, 14.737], [5.135, 2.101, 19.548], [7.283, 8.78, 22.69], [9.034, 9.894, 22.975], [7.287, 6.062, 22.49], [9.035, 0.76, 24.448], [2.023, 5.124, 20.813], [0.193, 5.79, 20.21], [5.537, 9.898, 22.978], [7.294, 3.531, 22.682], [2.038, 3.201, 24.491], [0.301, 0.83, 20.398], [9.483, 2.132, 19.759], [3.886, 5.918, 20.297], [9.035, 4.883, 20.88], [0.29, 6.062, 22.488], [5.542, 4.648, 22.966], [5.538, 0.763, 24.454], [0.286, 7.305, 24.078], [7.379, 7.799, 20.22], [3.788, 7.306, 24.078], [7.174, 5.336, 15.157], [9.033, 8.45, 24.502], [5.52, 4.87, 20.931], [10.3, 0.068, 16.758], [0.574, 4.676, 18.489], [7.277, 5.751, 20.174], [0.288, 2.058, 24.072], [2.037, 6.006, 24.444], [3.792, 3.53, 22.68], [2.037, 0.759, 24.445], [0.285, 0.811, 22.489], [3.575, 4.561, 18.804], [3.747, 0.812, 20.314], [7.284, 7.305, 24.079], [1.732, 9.678, 16.759], [2.978, 0.744, 16.448], [2.037, 9.893, 22.973], [5.275, 3.626, 18.13], [2.007, 3.234, 18.417], [3.632, 7.89, 19.837], [9.005, 6.48, 18.817], [2.06, 10.082, 20.807], [0.238, 10.077, 18.822], [3.795, 0.811, 22.491], [2.037, 8.449, 24.501], [5.659, 8.518, 19.287], [8.61, 1.047, 17.049], [7.285, 0.811, 22.491], [0.29, 3.531, 22.678], [5.534, 8.452, 24.507], [2.041, 4.645, 22.966], [9.038, 6.008, 24.446], [5.54, 3.206, 24.493], [7.287, 9.799, 18.68], [9.13, 10.048, 20.821], [3.6, 2.496, 17.3], [8.923, 3.238, 17.627], [3.435, 10.432, 18.531], [6.145, 2.827, 12.035], [0.542, 1.446, 12.375], [2.124, 1.15, 14.562], [3.963, 10.491, 13.047], [6.737, 9.967, 16.176], [0.085, 6.661, 16.785], [7.433, 10.094, 11.613], [4.491, 10.482, 15.489], [8.859, 7.158, 13.967], [4.192, 7.043, 16.021], [7.323, 1.236, 20.158], [7.112, 4.023, 18.962], [1.315, 4.98, 14.836], [6.5, 7.873, 15.017], [4.972, 4.882, 16.431]]}, "structure_after_r2SCAN": {"cell_angstrom": [10.5, 10.5, 30.0], "elements": "O O Si O O O O O O Si Si O Si Si Si O O O Si O O O Si O O O Si Si O O Si O O O Si O Si O O Si O O O O O Si O Si O Si Si O O Si Si Si O O O O O Si O O O O Si Si O O O O Hf O O Hf Hf O O Hf O O O Hf O O O O O O O O O Hf O O O Hf Hf O O Hf O Hf O O Hf O Hf O Hf O O O Hf O Hf Hf O O O O O Hf Hf O Hf Hf Hf Hf O O O O O O Hf O O O O Hf O O O O O Pr O La O O La La Pr La O O Pr Pr O O O O", "tags": "01111011100000101111101111100001011011100010001001100011011011101101010121122121111122211211222211222111122221212111122222112112111111221122222211111111111111111111", "positions_angstrom": [[4.499, 5.243, 8.318], [2.027, 2.802, 9.992], [5.916, 4.182, 15.232], [10.352, 2.656, 14.344], [0.955, 6.661, 12.794], [5.368, 9.921, 8.147], [9.49, 4.612, 15.767], [9.763, 0.049, 10.411], [9.545, 8.162, 9.306], [0.792, 3.009, 8.968], [7.914, 2.068, 6.694], [8.447, 5.785, 8.827], [2.76, 0.124, 5.953], [0.438, 2.083, 6.183], [8.689, 6.934, 9.9], [2.792, 8.955, 5.54], [2.095, 4.26, 12.316], [7.411, 7.758, 10.501], [2.034, 5.552, 13.334], [9.644, 4.917, 13.112], [1.298, 8.771, 10.151], [0.823, 3.657, 5.799], [6.188, 7.261, 11.485], [6.152, 1.0, 10.154], [9.748, 8.416, 11.954], [6.366, 3.006, 16.302], [0.507, 1.286, 13.786], [3.788, 9.513, 8.341], [1.086, 4.467, 8.249], [6.609, 2.054, 5.688], [2.963, 7.455, 6.371], [5.497, 6.283, 10.445], [4.731, 3.863, 6.063], [5.505, 3.647, 13.815], [4.157, 5.679, 9.84], [4.02, 1.155, 5.535], [2.898, 3.308, 11.264], [3.384, 6.208, 13.817], [5.606, 8.633, 12.021], [8.201, 5.135, 7.37], [9.337, 1.757, 5.94], [6.716, 5.608, 6.801], [10.016, 2.72, 9.927], [8.079, 3.522, 7.398], [2.84, 0.066, 7.572], [6.01, 0.874, 8.563], [6.758, 6.312, 12.674], [5.057, 2.26, 6.221], [9.622, 5.495, 6.6], [9.833, 6.592, 12.599], [9.826, 1.58, 11.07], [3.342, 8.028, 7.848], [1.396, 0.926, 5.493], [5.08, 5.308, 6.788], [2.715, 8.287, 10.744], [10.272, 4.246, 14.405], [7.493, 1.018, 7.884], [2.984, 6.729, 10.235], [4.064, 4.267, 10.629], [1.676, 6.366, 6.388], [2.823, 8.62, 12.278], [7.297, 6.692, 14.17], [9.347, 6.118, 11.106], [4.261, 6.503, 5.99], [3.674, 9.382, 9.952], [6.194, 0.722, 13.107], [0.707, 5.04, 6.737], [10.281, 8.983, 10.52], [0.707, 1.94, 7.765], [3.752, 2.112, 11.888], [5.08, 1.998, 7.834], [8.417, 1.813, 11.777], [8.732, 4.573, 22.647], [5.09, 10.009, 20.456], [5.295, 6.381, 18.732], [3.481, 1.986, 23.752], [6.981, 1.987, 23.754], [5.089, 8.631, 17.103], [5.23, 5.936, 24.127], [1.812, 8.756, 18.455], [0.243, 7.613, 19.315], [2.013, 7.163, 17.186], [9.092, 8.685, 16.813], [8.717, 8.568, 18.872], [-0.023, 8.71, 22.371], [8.733, 3.131, 24.176], [3.48, 8.709, 22.368], [1.754, 2.04, 19.727], [0.716, 1.772, 17.015], [3.485, 5.987, 22.168], [10.085, 0.115, 14.418], [4.866, 2.02, 19.27], [6.975, 8.708, 22.369], [8.725, 9.822, 22.654], [6.979, 5.989, 22.168], [8.726, 0.687, 24.126], [1.727, 5.051, 20.507], [-0.103, 5.714, 19.898], [5.228, 9.826, 22.657], [6.985, 3.459, 22.36], [1.73, 3.129, 24.17], [0.015, 0.764, 20.076], [9.192, 2.05, 19.432], [3.584, 5.862, 19.982], [8.738, 4.821, 20.571], [-0.019, 5.99, 22.167], [5.233, 4.575, 22.645], [5.229, 0.69, 24.133], [-0.023, 7.232, 23.757], [7.106, 7.729, 19.898], [3.479, 7.233, 23.757], [7.053, 5.366, 15.09], [8.725, 8.377, 24.181], [5.211, 4.804, 20.603], [10.082, 0.005, 16.443], [0.278, 4.592, 18.212], [6.988, 5.682, 19.855], [-0.021, 1.986, 23.751], [1.728, 5.934, 24.123], [3.483, 3.458, 22.358], [1.729, 0.687, 24.124], [-0.023, 0.738, 22.167], [3.293, 4.505, 18.501], [3.463, 0.755, 20.016], [6.975, 7.233, 23.758], [1.493, 9.599, 16.475], [2.78, 0.658, 16.219], [1.728, 9.821, 22.652], [5.006, 3.569, 17.879], [1.732, 3.173, 18.107], [3.364, 7.834, 19.541], [8.722, 6.416, 18.504], [1.765, 10.013, 20.497], [-0.032, 10.01, 18.513], [3.486, 0.738, 22.17], [1.728, 8.376, 24.18], [5.39, 8.466, 18.996], [8.378, 0.986, 16.682], [6.976, 0.739, 22.17], [-0.019, 3.459, 22.356], [5.226, 8.38, 24.186], [1.732, 4.573, 22.645], [8.729, 5.936, 24.125], [5.231, 3.133, 24.172], [7.037, 9.786, 18.412], [8.857, 9.968, 20.513], [3.36, 2.436, 17.037], [8.655, 3.169, 17.337], [3.187, 10.35, 18.256], [6.155, 2.808, 11.883], [0.543, 1.423, 12.158], [2.023, 1.081, 14.342], [3.943, 10.47, 12.867], [6.551, 10.012, 15.891], [-0.189, 6.618, 16.54], [7.494, 10.065, 11.727], [4.303, 10.43, 15.284], [8.898, 7.089, 13.974], [3.999, 6.987, 15.864], [7.037, 1.16, 19.86], [6.861, 3.919, 18.708], [1.241, 4.965, 14.705], [6.482, 7.911, 14.821], [4.756, 4.845, 16.197]]}, "notes_on_the_results": {"known_limit": "Where our DFT code holds a lanthanide's 4f shell in the core, it uses pslibrary's PAW files with an added f projector. That projector was set by agreement with VASP, so a repeat in VASP isn't wholly independent. "}, "run_times": ["melt and quench of 2 cells with the learned potential PET-MAD, 64 runs (164 atoms): 2,612 to 6,873 s each on 4 vCPUs (AMD EPYC, Intel Xeon).", "r²SCAN relaxation in our DFT code, 126 runs (164 atoms): 172 to 1,145 s each on 16 vCPUs (AMD EPYC, Intel Xeon).", "HSE06 single point in our DFT code, 4 runs (164 atoms): 485 to 807 s each on 16 vCPUs (AMD EPYC, Intel Xeon)."]}